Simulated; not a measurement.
{"formula": "Cu3(PO4)2", "space_group": "P-1", "property": "magnetic ordering temperature, exchange couplings and magnons", "method": {"name": "r²SCAN fit to collinear orders' energies, with a classical Monte Carlo", "program": "The DFT code and UppASD 6.0.2", "known_error": "On insulators in our tests, it came within a quarter of the measured ordering temperature for 8 of 17, and was mostly too high."}, "notes": ["The couplings are from the energies of collinear orders, with the relaxed crystal held. 27 runs were made, in cells of up to 26 atoms. The k-meshes have 32 to 75 points.", "The Curie–Weiss temperature is much rougher than an ordering temperature, and can have the wrong sign where couplings compete.", "With the same couplings, quantum spins S would have mean-field and Curie–Weiss temperatures (S + 1)/S times as large as these classical ones.", "An element's sites are numbered as they come in the structure.", "The remaining notes are on the crystal's structure and ground state.", "r²SCAN can choose the wrong magnetic order, or give one to a crystal that really has none."], "caution": "Some of these results are doubtful; see the notes after them.", "values": {"neel_temperature_K": null}, "structure": {"cell": {"a": 4.843, "b": 5.362, "c": 6.175, "alpha": 72.96, "beta": 87.22, "gamma": 68.59}, "sites": [["Cu", "1a", 0, 0, 0], ["Cu", "2i", 0.2727, 0.2189, 0.3183], ["P", "2i", 0.359, 0.3443, 0.7802], ["O", "2i", 0.1542, 0.6393, 0.6572], ["O", "2i", 0.2275, 0.2242, 0.0064], ["O", "2i", 0.3318, 0.661, 0.1682], ["O", "2i", 0.3759, 0.1411, 0.6377]], "relaxed_in": "r²SCAN", "starting_structure": "a calculated one from the Materials Project"}, "ground_state": {"method": "r²SCAN", "program": "dft", "energy_above_hull_meV_per_atom": 0, "magnetic_order": "antiferromagnetic"}, "notes_on_the_results": {"notes": ["The fit is too poor for any of the figures below to be given as a value. Such a misfit comes from couplings of more than two spins, from orbitals that are filled differently in different orders, or from longer couplings than could be fitted.", "They are fitted to E = −Σ J e·e over pairs of unit vectors, so a positive J favours parallel spins. There are 7 couplings, out to 4.3 Å, which take in those of longer bonds. Of the couplings, 5 are too small to tell from none, and taken as none. The fit misses the energies by 3.6 meV per spin, where those energies span 18 meV per spin. The spins are Cu1 1.0 and Cu2 1.0 μB, by the orders' net moments.", "The chief couplings in meV, each with the first atom's number of such neighbours and how their spins lie: Cu2–Cu2 −11.7 (1 at 3.00 Å, opposed); Cu1–Cu2 −3.2 (2 at 3.12 Å, opposed).", "All of one atom's couplings add up to: Cu1 +6.41, Cu2 +14.9 meV. In such a sum each counts as positive where it favours this order. In the model, parallel spins lie 12 meV per spin above this order, with the structure held.", "In the model this order is stable against every small turn, so no spiral, canting or other order lies lower.", "In a classical Monte Carlo (UppASD) it orders at 1.3 K, against 51 K in mean field. Its couplings of over a twentieth of the strongest join the spins only into chains. The Monte Carlo's figure then rests on what little holds the order together, and on the shape of the sample that was simulated, so it isn't given as a value. Whether and where the real crystal orders would also depend on quantum fluctuations and on the anisotropy, which is left out. The Curie–Weiss temperature is −47 K.", "Magnons, by UppASD's linear spin-wave theory without anisotropy: their band is 21 meV wide, and long waves travel at 6.9 km/s in the fastest direction. The long waves' speed in the slowest direction couldn't be settled.", "The remaining notes are on the crystal's structure and ground state.", "Without a U, the gap in r²SCAN of a compound with moments on an open d shell can be several times too narrow."]}, "run_times": {"this_property": ["r²SCAN single point, 24 runs (26 atoms, spin-polarised): from 8 s to 50 s (both of those: 36 k-points) on 16 vCPUs, summing to 10 min.", "r²SCAN single point, 3 runs (13 atoms, 75 k-points, spin-polarised): 47 to 76 s each on 4 vCPUs (Intel Xeon), summing to 2.9 min.", "UppASD, classical Heisenberg Monte Carlo temperature scan with the model's ground state and spin waves (6 spins and 6 couplings per cell, supercells of some thousands of spins): 24 s on 16 vCPUs (Intel Xeon).", "Together these used 3.1 vCPU-hours."]}}